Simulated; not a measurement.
{"subject": "SnO₂ with Pb on 6.25% of the Sn sites (1.7×10²¹ cm⁻³)", "series": ["Dopants on 6.25% of the Sn sites of SnO₂ (1.7×10²¹ cm⁻³)", "Pb on Sn in SnO₂"], "host": {"name": "SnO₂", "space_group": "P4_2/mnm", "conventional_vectors_ang": {"a": [4.759, 0.0, 0.0], "b": [0.0, 4.759, 0.0], "c": [0.0, 0.0, 3.201]}, "about": "Its lattice was relaxed beforehand in our DFT code, with r²SCAN.", "conduction_edge_at": "Γ", "valence_edge_at": "Γ"}, "cell": {"about": "One neutral dopant in a periodic cell with the undoped lattice, so the dopants form an ordered array, all of them substitutional, with no pairs, clusters or compensating defects. It doesn't show whether so much can be dissolved, or how much of it would be active in a real sample. In particular, one neutral dopant can't form a negative DX centre by taking another's electron.", "formula": "Sn15O32Pb", "nearest_dopants_apart_ang": 9.3, "vectors_ang": [[4.759, 4.759, 6.402], [-4.759, 4.759, -6.402], [-4.759, -4.759, 6.402]]}, "structure": {"method": "r²SCAN in VASP 6.6.1 (our patched build), on a k-mesh of 3×3×3, through Γ, with our own optimiser. PBEsol first relaxed 6 starts with no symmetry in a cell of 72 atoms: the dopant on its site, with its neighbours moved out or in, with a bond broken in either of two ways, and shaken. r²SCAN then relaxed the lowest few there, each with the symmetry that it nearly had, and the best once more with no symmetry and a bond stretched. The lowest, and up to three others that might be lower at this concentration, were then relaxed in this cell. A form with less symmetry is taken only if it's lower by about 0.03 eV. In r²SCAN, a dopant whose valence differs from the replaced atom's began with a moment, and unless one is given lost it, or was lower without it. A hybrid's own relaxation, which wasn't run, might trap a carrier that this leaves free.", "site": "Sn site, beside 6 O", "point_group": "mmm", "keeps_the_site's_symmetry": true, "dopant's_move_ang": 0.0, "bonds_ang": ["O 2.124", "O 2.124", "O 2.143", "O 2.143", "O 2.143", "O 2.143"], "the_replaced_atom's_bonds_ang": ["O 2.058", "O 2.058", "O 2.067", "O 2.067", "O 2.067", "O 2.067"], "atoms_near_the_dopant_ang": ["Pb 0.000 0.000 0.000", "O 1.502 1.502 0.000", "O -1.502 -1.502 0.000", "O -0.946 0.946 1.674", "O 0.946 -0.946 -1.674", "O 0.946 -0.946 1.673", "O -0.946 0.946 -1.674", "Sn 0.000 0.000 3.221", "Sn 0.000 0.000 -3.221", "O -3.290 1.445 0.000", "O -1.445 3.290 0.000", "O 1.445 -3.290 0.000", "O 3.290 -1.445 0.000", "Sn -2.389 2.389 1.605", "Sn 2.389 -2.389 -1.605", "Sn 2.389 -2.389 1.605", "Sn -2.389 2.389 -1.605", "Sn 2.399 2.399 1.607", "Sn -2.399 -2.399 -1.608", "Sn -2.399 -2.399 1.608", "Sn 2.399 2.399 -1.608", "O 1.455 1.455 3.193", "O -1.455 -1.455 -3.193", "O 1.455 1.455 -3.193", "O -1.455 -1.455 3.193"]}, "lattice_strain": {"method": "r²SCAN in VASP 6.6.1 (our patched build): the doped cell's stress, less the undoped cell's and corrected for the plane waves' cutoff and the forces left on its atoms, over the host's stiffness. This is the strain that would free the cell, to first order, averaged over the dopant's orientations. It includes the free carriers' own effect. The bands below are at the undoped lattice, and the gap's further change is the undoped host's under this strain, in r²SCAN.", "known_error": "Against measured lattices, for 17 dopants in Si, Ge, diamond, GaAs, GaSb and two oxides, the median error in the strain over the dopants' density was 0.25 Å³, or 9%, with every sign right, which passed our check. In those oxides, Nb's in SrTiO₃ was 1% too large, and Sn's in In₂O₃ 37% too small. It has no layered host.", "mean_linear_strain_percent": 0.307, "by_axis_percent": {"across c": 0.28, "along c": 0.361}, "linear_strain_over_the_dopants'_density_ang3": 1.78, "gap's_further_change_eV": -0.109}, "bands": {"method": "Each method is a self-consistent run in VASP 6.6.1 (our patched build) on the structure above, with a Gaussian smearing of 0.08 eV and no spin–orbit coupling. Our own script unfolds its orbitals by projecting them on the host's Bloch states. A doped cell's band edge is where most of the weight of the host's edge state has gone, so the dopant's own states may lie in the gap beyond it. Where the dopant splits degenerate states, an edge or valley is the mean of those that fold onto one k-point of the cell. Changes are from the same cell with no dopant, and an edge's own shift is against the mean potential at the cores of the host's atoms beyond the dopant's neighbours. A share on an atom is that of the weight within all the atoms' spheres. Carriers count as free where over half of their orbital (or 35%, if that gives a whole number of them) lies on the host's few states nearest the edge, or nearly all on its nearest dozen, and the edge itself holds some. Two filled orbitals that share one such state evenly count as one. The plane waves reach 430 eV, with the PAW files O_GW, Pb_d_GW and Sn_d. HSE06 takes Pb_d for the dopant. The array folds host states near the conduction edge onto each other, and the dopant's self-consistent potential mixes them. The scattering potential is the root-mean-square matrix element between those that first become nearly level, about 1.90 eV from the edge and 0.82 Å⁻¹ apart, times the cell's volume. Where a second band is nearly level at the same wavevector, the mean includes the element with it too, which may be zero by symmetry. In the Born approximation the rate of scattering between them goes as its square. It isn't a mobility, and says nothing of scattering between other states. It's left out where the dopant mixes them strongly with further levels.", "known_error": "For 11 isovalent dopants in tetrahedral hosts and In₂O₃, HSE06's change of gap, with the lattice free, always had the measured sign, and a median error of 0.02 eV, or 18% (15 to 34% in the meta-GGAs). It missed our check on the differences between one host's dopants. In our tests on F in ZnO and Al in Si, a cutoff of 620 eV with finer grids moved the meta-GGAs' change of gap, Fermi level and mass by at most 1%. For Al in 54 atoms of Si, a finer k-mesh moved HSE06's by 3%, 1% and under 1%. The array's shape matters. For 147 dopants in two shapes of cell, scaled to one concentration, r²SCAN's change of gap differed by a median of 0.012 eV (28% of it), and for one in ten by over 0.04 eV, or more than its own size.", "HSE06, a screened hybrid": {"k_mesh": "2×2×2, shifted off Γ", "spin": "It was run without spin.", "outcome": "It gives no free carriers.", "undoped_gap_eV": 2.827, "gap_change_eV": -0.156, "conduction_edge": {"shift_eV": -0.178, "weight_kept_percent": 97, "on_the_dopant_percent": 8.4}, "valence_edge": {"shift_eV": -0.022, "weight_kept_percent": 99, "on_the_dopant_percent": 0.0}, "gap_between_the_cell's_filled_and_empty_bands_at_the_k_points_run_eV": 2.67, "conduction_band_at_the_level_that_one_electron_for_each_dopant_would_reach": {"slope_over_the_undoped_band's": 0.99, "with_only_the_seven_nearest_put_down_to_the_array": 0.93, "with_the_array's_own_slowing": 0.8, "weight_kept_percent": 79, "on_the_dopant_percent": 17.0, "mostly_in_its_shell": "s", "on_the_replaced_atom_when_undoped_percent": 3.3}, "scattering_potential_for_electrons_eV_ang3": 160.0}, "r²SCAN, a meta-GGA": {"k_mesh": "5×5×5, through Γ", "spin": "It was run without spin.", "outcome": "It gives no free carriers.", "undoped_gap_eV": 1.787, "gap_change_eV": -0.16, "conduction_edge": {"shift_eV": -0.179, "weight_kept_percent": 95, "on_the_dopant_percent": 10.0}, "valence_edge": {"shift_eV": -0.019, "weight_kept_percent": 99, "on_the_dopant_percent": 0.0}, "gap_between_the_cell's_filled_and_empty_bands_at_the_k_points_run_eV": 1.627, "conduction_band_at_the_level_that_one_electron_for_each_dopant_would_reach": {"slope_over_the_undoped_band's": 0.95, "with_only_the_seven_nearest_put_down_to_the_array": 0.89, "with_the_array's_own_slowing": 0.76, "weight_kept_percent": 73, "on_the_dopant_percent": 21.0, "mostly_in_its_shell": "s", "on_the_replaced_atom_when_undoped_percent": 3.2}}, "TASK, a meta-GGA made for band gaps": {"k_mesh": "5×5×5, through Γ", "spin": "It was run without spin.", "outcome": "It gives no free carriers.", "undoped_gap_eV": 2.658, "gap_change_eV": -0.256, "conduction_edge": {"shift_eV": -0.276, "weight_kept_percent": 91, "on_the_dopant_percent": 14.0, "split_between": [{"shift_eV": -0.276, "weight_percent": 91}, {"shift_eV": 1.965, "weight_percent": 7}]}, "valence_edge": {"shift_eV": -0.02, "weight_kept_percent": 99, "on_the_dopant_percent": 0.0}, "gap_between_the_cell's_filled_and_empty_bands_at_the_k_points_run_eV": 2.402, "conduction_band_at_the_level_that_one_electron_for_each_dopant_would_reach": {"slope_over_the_undoped_band's": 0.91, "with_only_the_seven_nearest_put_down_to_the_array": 0.82, "with_the_array's_own_slowing": 0.58, "weight_kept_percent": 57, "on_the_dopant_percent": 30.0, "mostly_in_its_shell": "s", "on_the_replaced_atom_when_undoped_percent": 3.3}}, "LAK, a meta-GGA made for gaps and bonding": {"k_mesh": "5×5×5, through Γ", "spin": "It was run without spin.", "outcome": "It gives no free carriers.", "undoped_gap_eV": 2.191, "gap_change_eV": -0.192, "conduction_edge": {"shift_eV": -0.212, "weight_kept_percent": 94, "on_the_dopant_percent": 11.0}, "valence_edge": {"shift_eV": -0.02, "weight_kept_percent": 99, "on_the_dopant_percent": 0.0}, "gap_between_the_cell's_filled_and_empty_bands_at_the_k_points_run_eV": 1.998, "conduction_band_at_the_level_that_one_electron_for_each_dopant_would_reach": {"slope_over_the_undoped_band's": 0.93, "with_only_the_seven_nearest_put_down_to_the_array": 0.87, "with_the_array's_own_slowing": 0.69, "weight_kept_percent": 67, "on_the_dopant_percent": 24.0, "mostly_in_its_shell": "s", "on_the_replaced_atom_when_undoped_percent": 3.4}}, "agreement": "The methods agree on the number of free carriers. At the undoped lattice the gap narrows in HSE06, r²SCAN, TASK and LAK."}, "run_times": ["PBEsol relaxation of a doped cell in VASP, 6 runs (72 atoms): 250 to 655 s each on 8 vCPUs (AMD EPYC).", "r²SCAN relaxation of a doped cell in VASP, 2 runs (72 atoms): 863 to 2,074 s each on 32 vCPUs (AMD EPYC, Intel Xeon).", "r²SCAN relaxation of a doped cell in VASP (48 atoms): 684 s on 16 vCPUs (Intel Xeon).", "r²SCAN stress of the doped cell in VASP (48 atoms): 892 s on 32 vCPUs (AMD EPYC).", "r²SCAN stress of the undoped cell in VASP (48 atoms): 475 s on 32 vCPUs (AMD EPYC).", "r²SCAN bands of the doped cell in VASP (48 atoms): 756 s on 32 vCPUs (AMD EPYC).", "r²SCAN bands of the undoped cell in VASP (48 atoms): 468 s on 32 vCPUs (AMD EPYC).", "TASK bands of the doped cell in VASP (48 atoms): 679 s on 32 vCPUs (AMD EPYC).", "TASK bands of the undoped cell in VASP (48 atoms): 448 s on 32 vCPUs (AMD EPYC).", "LAK bands of the doped cell in VASP (48 atoms): 450 s on 32 vCPUs (AMD EPYC).", "LAK bands of the undoped cell in VASP (48 atoms): 436 s on 32 vCPUs (AMD EPYC).", "HSE06 bands of the doped cell in VASP (48 atoms): 2,264 s on 32 vCPUs (AMD EPYC).", "HSE06 bands of the undoped cell in VASP (48 atoms): 1,456 s on 32 vCPUs (Intel Xeon)."]}